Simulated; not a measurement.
{"formula": "Sc4Mg3Ag2", "space_group": "C2/m", "property": "plasma frequency and Fermi velocity", "method": {"name": "r²SCAN", "program": "The DFT code and BoltzTraP2 26.3.1", "known_error": "In our tests on 28 metals, its plasma frequencies missed the measured ones by 13% in the median and were mostly too high, most of all in the magnets Fe and FeSn, at 1.7 and 2.6 times the measured."}, "notes": ["BoltzTraP2 interpolated the bands from 3249 irreducible k-points. The sums over the Fermi surface are at 300 K, without spin–orbit coupling. The plasma frequency is Drude's, unscreened. All electrons are taken to have one mean free path λ, which isn't calculated. Correlations that make electrons heavier are left out.", "These are the figures of the magnetic order that is given, and can change much with that order."], "caution": "The crystal's structure or ground state is in some doubt; see the notes after the results.", "values": {"plasma_frequency_eV": 2.22, "rms_fermi_velocity_1e5_m_per_s": 2.46, "resistivity_times_mean_free_path_1e-16_ohm_m2": 26.7, "lowest_plasma_frequency_eV": 1.73, "highest_plasma_frequency_eV": 2.51, "resistivity_times_mean_free_path_along_best_axis_1e-16_ohm_m2": 20.4, "resistivity_times_mean_free_path_along_worst_axis_1e-16_ohm_m2": 39.7}, "structure": {"cell": {"a": 11.479, "b": 3.237, "c": 11.077, "beta": 107.49}, "sites": [["Sc", "4i", 0.012, 0, 0.3524], ["Sc", "4i", 0.319, 0, 0.1254], ["Mg", "2a", 0, 0, 0], ["Mg", "4i", 0.2979, 0, 0.4039], ["Ag", "4i", 0.3643, 0, 0.799]], "relaxed_in": "r²SCAN", "starting_structure": "a calculated one from the Alexandria database"}, "ground_state": {"method": "r²SCAN", "program": "dft", "energy_above_hull_meV_per_atom": 98, "magnetic_order": "antiferromagnetic"}, "notes_on_the_results": {"notes": ["The plasma frequency is 2.51 eV along b, 2.34 along a and 1.73 normal to the ab plane, with a root mean square of 2.22. On their own k-mesh, these sums have 0.68 states per eV and atom at the Fermi level.", "The resistivity times λ is 20.4 × 10⁻¹⁶ Ω m² along b, 26.0 along a and 39.7 normal to the ab plane, with a harmonic mean of 26.7.", "The remaining notes are on the crystal's structure and ground state.", "DFT often gives a metal weak moments that the real one lacks, so this one's may not be real."]}, "run_times": {"this_property": ["r²SCAN single point with band energies, 15 runs (18 atoms, 320 k-points, spin-polarised): from 65 s (bands at 64 k-points) to 2.5 min (bands at 542 k-points) on 16 vCPUs, summing to 28 min.", "BoltzTraP2, band interpolation and Boltzmann transport, 4 runs (18 atoms, 26 bands): from 4 s (64 irreducible k-points) to 10 s (1,161 irreducible k-points) on 4 vCPUs (AMD EPYC), summing to 24 s.", "BoltzTraP2, band interpolation and Boltzmann transport (18 atoms, 26 bands, 3,249 irreducible k-points): 34 s on 32 vCPUs (AMD EPYC).", "Together these used 7.7 vCPU-hours."]}}